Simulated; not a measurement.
{"property": "core-level binding energies and their shifts (XPS)", "surface": "bare GaN(10-10)", "species": "Si2H6 (disilane), after a reaction on the surface. It is split into H4Si2 (bonded to the surface's N) and 2 × H (bonded to the surface's Ga). Within the adsorbate 2 Si–H bonds opened.", "structure_from": "r²SCAN+rVV10 in our DFT code relaxed it, after a search with a learned potential. That search was for the whole adsorbate and met this product on the way, so other products may lie lower, and the barrier to it wasn't calculated. In that functional it lies at -4.46 eV from the clean slab and the free adsorbate.", "series": ["Core levels of the products of the adsorption of Si2H6 on the bare nonpolar faces of hexagonal semiconductors, changing the compound"], "slab": "The slab was cut from the bulk crystal, with 4 bilayers and a bare, relaxed back. The lowest 2 are held. Here its cell has 48 Ga, 48 N, 2 Si and 6 H in all, on 0.99 nm², which makes 1.01 of the added species per nm².", "definition": "A binding energy is the energy that takes one electron out of that atom's core shell, with the other electrons relaxed and the nuclei held, as in the main line of an X-ray photoelectron spectrum (XPS). It counts from the clean face's vacuum level, with the substrate's own lines held where they are on the clean face, as spectra are aligned in practice. A measured spectrum counts from the sample's Fermi level, and so lies several eV lower, so it's the distances between the lines here, the substrate's included, that compare with one. A shift is this line less the other, so that a positive one is a higher binding energy. Its initial-state part is the change in the depth of the shell's Kohn–Sham level without a hole, and its final-state part is the rest, which is negative where the hole is better screened. Satellites, multiplets and vibrations are left out.", "method": "Plane-wave PAW DFT in VASP 6.6.1, in r²SCAN, HSE06 and PBEsol, all on that one structure, with a cutoff of 450 eV, real-space projectors, Gaussian smearing of 0.05 eV, the Γ point, and the Coulomb kernel cut off across the vacuum. The PAW files are Ga_d, N_GW, Si_GW and H. Each energy is the difference of two self-consistent total energies, with and without the hole (ΔSCF). The hole is spherical and has no spin, and the rest of the core is frozen. The runs have no spin. The electron leaves the slab. Our own classical correction turns the thin slab, with a hole in every cell, into a thick solid with one hole. It treats the hole as a charge in a layered dielectric (after Komsa and Pasquarello, Phys. Rev. Lett. 110, 095505, 2013), whose permittivity is the slab's own answer to a field in r²SCAN. With a hole the bands' fillings are held, with few or no empty bands, so VASP's warnings of too few bands and of their order are expected. The energy is minimised until a step gains under 3 meV, or for at most 16 steps (twice, if those still gain over 30), in PBEsol from the ground state's orbitals, and then in each other functional from the last one's. That aims at the state which grows out of the ground state, though where the hole pulls an empty level down, electrons can drift into it. Charges are Bader's, from critic2, and count the hole's own. They're only a rough guide to a shift, since a hole makes its atom's basin swell, and the border between two atoms of one element moves easily. So a species' gain of Bader electrons overstates what the hole draws from the slab, most of all where its atom is bonded to the surface. A bond here is a distance within about 0.4 Å of the sum of two covalent radii. For H that is 0.3 Å, so a line's fragment may be named without an H that bridges to the surface.", "scale": "The calculation gives only differences, so each functional is made to match one measured line of each element, which no shift depends on: Si 2p3/2 at 107.1 eV in SiH4 gas (our estimate from the 107.3 eV that Ozaki et al., 2016 give for Si 2p, which we take for the doublet's centre); N 1s at 405.52 eV in NH3 gas (as given by Jana and Herbert, 2023); Ga 2p3/2 at 1116.4 eV from the Fermi level in gallium (as given by the X-Ray Data Booklet), with HSE06 made to match r²SCAN on GaMe3 gas instead. ", "known_errors": "Our lab check was on OH, water and small molecules on oxides, half of them on TiO₂. r²SCAN missed 14 measured shifts between two lines of one element in one sample by 0.30 eV on average, or 11% of their mean size (HSE06 by 0.31 eV and PBEsol by 0.29 eV), and by 1.1 at most, and had the right sign in 14 of the 14 of 0.2 eV or more. It missed 4 distances between lines of unlike elements by 0.34 eV on average, or 0.16% (HSE06 by 0.26 eV and PBEsol by 0.53 eV), and by 0.5 at most. That met our own marks. It had no case like this one, with such a species on this sort of substrate, so these values' errors may be larger. The scale of Ga is set in a metallic crystal, and carries over to other materials less well. On such scales r²SCAN's binding energies of gases were off from measurements by -0.1 to +0.1 eV for Sn, -1.2 to -0.3 eV for Ti, -1.1 to -0.3 eV for Cr, +0.3 to +0.4 eV for Fe and +0.2 to +0.9 eV for Co (at most 0.3%), and no other element was tested. A distance between such a line and another element's has that error too, and shifts between like compounds should be surer. On the molecules by which we chose the PAW files, r²SCAN's shifts differed on average from those of all-electron PySCF, whose whole core relaxes, by 0.18 eV for Si (7%; 6 molecules; 0.11 eV in the final-state part alone), 0.04 eV for N (1%; 8 molecules; 0.02 eV in the final-state part alone) and 0.04 eV for Ga (2%; 4 molecules; 0.29 eV in the final-state part alone). In tests on a few insulators and semiconductors, a line moved by 0.03 eV on average and 0.16 at most with the holes twice as far apart, at the same coverage (21 holes, in PBEsol); by 0.03 eV on average and 0.10 at most with a thicker slab (9 holes, in PBEsol); by 0.01 eV on average and 0.08 at most with a finer k-mesh (15 holes, in PBEsol); by 0.03 eV on average and 0.13 at most with a cutoff of 600 eV and exact projectors (9 holes, in r²SCAN). Between our thin slabs of one compound, the distance of the substrate's own lines from each other varies by up to about 0.4 eV (0.7 in SrTiO₃). No shift of a surface species from a free molecule was checked against measurements, and such a one also has the error of the face's vacuum level. The lines are for this coverage, and include the field of the species in the other cells. In three PBEsol tests outside metals, a quarter of the coverage moved a line by 0.14 to 0.37 eV, or 14 to 27% of the species' change to the vacuum level. A line also depends on its structure: bonds 0.02 Å shorter moved one molecule's Hf 4f by 0.22 eV.", "substrate": {"about": "Its own lines are of a hole on one atom near the clean slab's middle, which is only 5 Å under its outermost atoms, moved by their initial-state shifts to the mean of that element's atoms there.", "binding_energy_eV": {"Ga 2p3/2": {"r²SCAN": 1121.56, "HSE06": 1121.52, "PBEsol": 1121.49}, "N 1s": {"r²SCAN": 401.79, "HSE06": 401.79, "PBEsol": 402.08}}, "electronic_permittivity_in_the_slab's_middle_in_r²SCAN": 5.8, "change_of_the_vacuum_level_from_the_clean_face's_in_r²SCAN_eV": -0.21}, "lines": [{"line": "Si 2p3/2", "atom": "Si1", "which_is": "Si in H4Si2, bonded to 2 H and Si, and to N of the surface", "atoms_like_it_with_itself": 2, "bond_lengths_ang": {"H": [1.48, 1.55], "Si": [2.39], "surface N": [1.74]}, "height_over_the_clean_face's_outermost_heavy_atom_ang": 1.6, "binding_energy_eV": {"r²SCAN": 106.04, "HSE06": 106.08, "PBEsol": 106.03}, "shifts": [{"from": "free Si2H6's Si bonded to 3 H and Si", "eV": {"r²SCAN": -0.54, "HSE06": -0.52, "PBEsol": -0.59}, "initial-state_part_in_r²SCAN_eV": 1.37, "final-state_part_in_r²SCAN_eV": -1.91}], "in_r²SCAN": {"bader_charge_without_and_with_the_hole_e": [2.02, 1.16], "species'_gain_of_bader_electrons_with_the_hole": 0.53, "correction_for_the_hole's_images_already_included_eV": 3.3}}, {"line": "N 1s", "atom": "N2", "which_is": "surface N bonded to 3 Ga, and to Si of the species", "atoms_like_it_with_itself": 2, "bond_lengths_ang": {"Ga": [1.96, 1.98, 2.04], "species Si": [1.74]}, "height_over_the_clean_face's_outermost_heavy_atom_ang": 0.0, "binding_energy_eV": {"r²SCAN": 402.44, "HSE06": 402.44, "PBEsol": 402.67}, "shifts": [{"from": "the substrate's own line", "eV": {"r²SCAN": 0.65, "HSE06": 0.65, "PBEsol": 0.59}, "initial-state_part_in_r²SCAN_eV": 0.32, "final-state_part_in_r²SCAN_eV": 0.33}], "in_r²SCAN": {"bader_charge_without_and_with_the_hole_e": [-1.88, -1.51], "correction_for_the_hole's_images_already_included_eV": 3.16}}, {"line": "Ga 2p3/2", "atom": "Ga3", "which_is": "surface Ga bonded to H and 3 N", "atoms_like_it_with_itself": 2, "bond_lengths_ang": {"H": [1.55], "N": [1.94, 1.96, 2.04]}, "height_over_the_clean_face's_outermost_heavy_atom_ang": 0.1, "binding_energy_eV": {"r²SCAN": 1121.92, "HSE06": 1121.85, "PBEsol": 1121.82}, "shifts": [{"from": "the substrate's own line", "eV": {"r²SCAN": 0.36, "HSE06": 0.34, "PBEsol": 0.33}, "initial-state_part_in_r²SCAN_eV": 0.21, "final-state_part_in_r²SCAN_eV": 0.15}], "in_r²SCAN": {"bader_charge_without_and_with_the_hole_e": [1.46, 1.77], "correction_for_the_hole's_images_already_included_eV": 3.14}}], "agreement_of_the_functionals": {"shifts_whose_sign_they_agree_on": 3, "shifts_whose_sign_they_disagree_on": 0, "their_mean_span": "0.06 eV, or 11% of the shifts' mean size"}, "clean_face's_top_atoms'_binding_energies_in_r²SCAN_eV": ["N bonded to 3 Ga, 0.0 Å deep: 400.98", "Ga bonded to 3 N, 0.3 Å deep: 1122.21", "Ga bonded to 4 N, 0.8 Å deep: 1121.22", "N bonded to 4 Ga, 0.9 Å deep: 402.21"], "structure": {"about": "In Å, with z along the outward normal. The atoms with lines are numbered, and the rest of the species and the slab's nearest atoms follow.", "cell_ang": [[10.845, 0.0, 0.0], [-4.937, 9.095, 0.0], [0.0, 0.0, 22.0]], "atoms": ["Si1 0.00 0.00 0.00", "N2 2.75 0.69 -1.55", "Ga3 3.75 -1.09 -1.44", "Si 2.10 1.14 0.00", "H 1.71 2.64 -0.07", "H 3.02 1.06 1.15", "H -1.04 1.14 -0.07", "H -0.43 -0.82 1.15", "H 3.93 -1.37 0.08", "N 0.02 -0.79 -1.55", "N 2.62 -2.33 -2.44", "Ga 1.11 0.45 -2.60", "N 5.40 -0.85 -2.46", "Ga 3.93 2.00 -2.44", "Ga 12.04 3.62 -1.77", "Ga 9.26 2.11 -1.77", "H 1.11 -2.90 0.08", "N 8.24 0.65 -2.47", "N 11.03 2.16 -2.50", "N 13.82 3.68 -2.47", "Ga 9.47 5.04 -2.37", "Ga 0.98 -2.60 -1.44", "Ga 12.27 6.53 -2.37", "Ga 9.13 -1.07 -2.44", "N 4.18 1.42 -4.30", "N 11.18 5.21 -1.60", "N 5.59 2.18 -1.58", "Ga 6.44 0.60 -1.85", "N 1.42 -0.11 -4.37", "Ga 2.35 -1.83 -4.29", "Ga 5.10 -0.30 -4.33", "N 8.40 3.70 -1.60"]}, "run_times": ["the ground state of a slab in VASP, in PBEsol and then r²SCAN and then HSE06, with its answer to a field (104 atoms): 1,543 s on 16 vCPUs (Intel Xeon).", "a core hole of a slab in VASP, in PBEsol and then r²SCAN and then HSE06, 3 runs (104 atoms): 928 to 1,480 s each on 16 vCPUs (AMD EPYC, Intel Xeon)."]}